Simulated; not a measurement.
{"formula": "Ti6CrIr5", "space_group": "Cmmm", "property": "plasma frequency and Fermi velocity", "method": {"name": "r²SCAN", "program": "The DFT code and BoltzTraP2 26.3.1", "known_error": "In our tests on 28 metals, its plasma frequencies missed the measured ones by 13% in the median and were mostly too high, most of all in the magnets Fe and FeSn, at 1.7 and 2.6 times the measured."}, "notes": ["BoltzTraP2 interpolated the bands from 478 irreducible k-points. The sums over the Fermi surface are at 300 K, without spin–orbit coupling. The plasma frequency is Drude's, unscreened. All electrons are taken to have one mean free path λ, which isn't calculated. Correlations that make electrons heavier are left out.", "The remaining notes are on the crystal's structure and ground state.", "r²SCAN puts the magnetic metals Cr, Fe and Co too low in energy beside many of their compounds, so one that has been made can seem unstable, most of all where that element is among its competing phases."], "structure": {"cell": {"a": 4.258, "b": 12.785, "c": 6.443}, "sites": [["Ti", "4k", 0, 0, 0.2393], ["Ti", "8n", 0, 0.3358, 0.2446], ["Cr", "2b", 0.5, 0, 0], ["Ir", "2c", 0.5, 0, 0.5], ["Ir", "4i", 0, 0.1672, 0], ["Ir", "4j", 0, 0.1672, 0.5]], "relaxed_in": "r²SCAN", "starting_structure": "a calculated one from the Alexandria database"}, "values": {"plasma_frequency_eV": 4.11, "rms_fermi_velocity_1e5_m_per_s": 3.98, "resistivity_times_mean_free_path_1e-16_ohm_m2": 12.6, "lowest_plasma_frequency_eV": 3.12, "highest_plasma_frequency_eV": 5.56, "resistivity_times_mean_free_path_along_best_axis_1e-16_ohm_m2": 7.15, "resistivity_times_mean_free_path_along_worst_axis_1e-16_ohm_m2": 20.6}, "ground_state": {"method": "r²SCAN", "program": "dft", "energy_above_hull_meV_per_atom": 18, "magnetic_order": "none"}, "notes_on_the_results": {"notes": ["The plasma frequency is 5.56 eV along c, 3.17 along b and 3.12 along a, with a root mean square of 4.11. On their own k-mesh, these sums have 0.60 states per eV and atom at the Fermi level.", "The resistivity times λ is 7.15 × 10⁻¹⁶ Ω m² along c, 20.0 along a and 20.6 along b, with a harmonic mean of 12.6."]}, "run_times": {"this_property": ["r²SCAN single point with band energies, 5 runs (12 atoms, 240 k-points): from 13 s (bands at 88 k-points) to 18 s (bands at 320 k-points) on 16 vCPUs (AMD EPYC), summing to 82 s.", "BoltzTraP2, band interpolation and Boltzmann transport, 3 runs (12 atoms): from 4 s (10 bands, 88 irreducible k-points) to 7 s (11 bands, 478 irreducible k-points) on 4 vCPUs (Intel Xeon), summing to 16 s.", "Together these used 23 vCPU-minutes."]}}